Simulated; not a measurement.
{"formula": "Nb5Pt", "space_group": "Cmmm", "property": "orbital make-up of the electronic states", "method": {"name": "r²SCAN, with Löwdin's projections of the states", "program": "our DFT code", "known_error": "In our tests on 61 crystals, our DFT code and VASP agreed within 0.05 eV on a centre and 1 point on a share nine times in ten, but another choice of orbitals often changes a share by 10 to 60% of itself, and typically moves a centre by 0.1 eV, or by 0.3 for an early metal's d and 0.7 for a metal's p."}, "notes": ["Our DFT code projects the states on free atoms' orbitals, made orthogonal by Löwdin's method, and our own script averages over energy, so counts and shares are approximate.", "A shell's centre is the mean energy of the middle 80% of its filled states, over all its element's atoms, and its marks are the means around their 10% and 90% points. Its count includes its share of the bonds, so a formally empty shell has one too.", "Energies are from the Fermi level, and states are counted down to −12 eV, or −17 for Nb 4d. A shell may have gaps between its marks, so its centre is a mean and needn't be a level. Weight in a distant band can pull a mark far out, and the centre too.", "Densities of states are of both spins, and are converged to about 5%, except beside narrow peaks and in dips. Those at the Fermi level are averaged over about 0.1 eV, so beside a steep edge they take in its tail.", "The rest of the states lies in shells that aren't named, such as most elements' outer s, or in no orbital, as between the atoms. Most metals' empty p shells aren't projected on, so their neighbours' counts and shares take in part of that weight.", "These states are calculated without spin–orbit coupling, which would split Pt 5d."], "caution": "The crystal's structure or ground state is in some doubt; see the notes after the results.", "structure": {"cell": {"a": 4.605, "b": 9.86, "c": 4.613}, "sites": [["Nb", "2a", 0, 0, 0], ["Nb", "4i", 0, 0.3325, 0], ["Nb", "4j", 0, 0.1657, 0.5], ["Pt", "2c", 0.5, 0, 0.5]], "relaxed_in": "r²SCAN", "starting_structure": "a calculated one from the Alexandria database"}, "values": {"filled_shells": {"Nb 4d": {"electrons_per_atom": 4.2, "centre_eV": -2.09, "lower_mark_eV": -4.5, "upper_mark_eV": -0.6}, "Pt 5d": {"electrons_per_atom": 8.7, "centre_eV": -4.49, "lower_mark_eV": -5.0, "upper_mark_eV": -2.3}}, "states_at_the_fermi_level_per_eV_per_atom": 0.76, "mean_states_per_eV_per_atom_in_ranges_from_the_fermi_level": {"−1.5 to 0 eV": 1.07, "−0.3 to 0 eV": 0.75, "0 to 0.3 eV": 0.67, "0 to 1.5 eV": 0.94}, "shares_at_the_fermi_level_percent": {"Nb 4d": 73, "Pt 5d": 15, "the rest": 12}, "states_at_the_fermi_level_per_eV_per_atom_of_its_element": {"Nb 4d": 0.67, "Pt 5d": 0.67}}, "ground_state": {"method": "r²SCAN", "program": "our DFT code", "energy_above_hull_meV_per_atom": 86, "magnetic_order": "none"}, "notes_on_the_results": {"notes": ["Within 1.5 eV of the Fermi level the density of states, per eV and atom and averaged over about 0.1 eV, is highest (1.40) at −1.25 eV. Within 1.5 eV of the Fermi level it is lowest (0.63) at +0.15 eV.", "The remaining notes are on the crystal's structure and ground state.", "Another structure of this formula, one from Alexandria in space group Cmmm too but with its atoms arranged differently, lies 24 meV per atom below the crystal."]}, "run_times": {"this_property": ["Our DFT code, r²SCAN single point with density of states (6 atoms, 648 k-points, 3,584-point k-mesh for the density of states): 18 s on 16 vCPUs (AMD EPYC)."]}}